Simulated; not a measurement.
{"reaction": "[TaO(C₂H₄NO₂)(OH)₃]⁻ + H₂O ⇌ [TaO(C₂H₄NO₂)(OH)₄]²⁻ + H⁺", "what": "Loss of a proton from Ta(V) with 1 × glycinate, at a net charge of −1", "ligand": {"name": "glycinate", "as_a_neutral_molecule": "C₂H₅NO₂", "SMILES_without_its_movable_protons,_and_with_its_donors_numbered": "[NH2:1]CC([O-:2])=[O:3]"}, "about": "An equilibrium in water at 25 °C and infinite dilution, of the sort that decides what wet etches, cleans and polishes dissolve and keep in solution. A complex here has one central atom, and is given in its lowest form found, with whatever number of bound waters that has. Ions and ligands are crossed to fill series, so many of these species would really precipitate, polymerise or react further, or form too slowly to be seen, and none of that is considered.", "series": ["Loss of a proton from M(V) with 1 × glycinate, at a net charge of −1", "Loss of a proton from Ta(V) with 1 × L, at a net charge of −1", "Loss of a proton from Ta(V) with n × glycinate, at a net charge of −1", "Loss of a proton from Ta(V) with 1 × glycinate, at a net charge of q"], "method": {"solvent": "There are two models of the water, both inside a continuum. The fuller one gives each solute 12 explicit outer waters, beyond any that are bound to its centre. The other has no outer waters. The continuum has no hydrogen bonds, and hydrates small or highly charged ions too weakly, so without outer waters a reaction that neutralises charge is often too favourable by many powers of ten.", "structures": "The learned potential OrbMol-v2, with a cheap continuum and corrections from DFT, searched the number of bound waters, the donors, the protons' places, the shape and the conformation. The lowest forms were then relaxed in B3LYP-D4 by PySCF, in C-PCM water with SMD's radii, with def2-SVP on H to F, def2-TZVP on heavier atoms (less the main groups' f functions), and diffuse functions on N, chalcogens and halogens. They were ranked by their free energy in ωB97M-V, the main method, less 8 kJ/mol for each bound water, which is our estimate of its gain from outer waters. The lowest was given outer waters, as were any close second and any likely form with one or two more bound waters, which may last only among outer ones. The lowest of those was then taken, by that method and the potential's vibrations, or by DFT's own where those were in doubt. It's used in every method. The model with no outer waters uses the form from which that cluster was begun, which needn't be its own lowest. Except under its clusters, a species is described below as it is with no outer waters.", "outer_waters": "The learned potential searched about 250 arrangements of the outer waters on that form, and B3LYP-D4 relaxed the whole of the likeliest cluster in which the solute keeps its protons and ligands. Its vibrations are from one-sided differences of DFT's forces, less the potential's estimate of their anharmonic error. A solute X has the chemical potential of X(H₂O)₁₂, less that of (H₂O)₁₂ at a twelfth of the liquid's concentration. One minimum so stands for the liquid's many arrangements. Bound waters may come off as it relaxes, which leaves more than 12 outer ones, and those further ones are subtracted at water's own chemical potential. The solute's conformation isn't searched again among the waters, so it may keep an inner hydrogen bond that they would really open. A free ligand, or an ion with only water's ligands, usually has the mean of two or three independent searches. Any CCSD(T) value with outer waters is ωB97M-V's, plus what CCSD(T) changes in the reaction without them, in which each proton is for this counted as H₃O⁺ less H₂O. There is none if a species has another form among the waters.", "free_energies": "All methods share the terms for nuclear motion: a rigid rotor with B3LYP-D4's unscaled harmonic vibrations, from differences of its forces, with Grimme's free-rotor entropy for modes under about 100 cm⁻¹. Small imaginary wavenumbers, which waters' nearly free turns often give, count as real. The terms include the spin's multiplicity and the symmetry number, which for a complex and its clusters is that of its donors on the nearest ideal polyhedron, halved if it's chiral and its ligand isn't. A linear complex has the whole molecule's, if that is larger. Other forms, conformers and orbital degeneracy aren't counted. Solutes are at 1 mol/L, and water is the pure liquid.", "stand_ins": "So it searched again, with a closed-shell element standing in for the centre, for the forms and outer waters of [TaO(C₂H₄NO₂)(OH)₃]⁻, and for the forms and outer waters of [TaO(C₂H₄NO₂)(OH)₄]²⁻. DFT relaxed both results with the real element, and the second was taken if it was clearly lower or a new form.", "energies": "Final energies are single points by PySCF, in the def2-TZVPD basis with density fitting, in SMD's continuum of water at 25 °C, with SMD18's radii for Br and I and at least 2 Å for each metal. Elements past Kr have def2's scalar-relativistic core potentials, and there is no other relativity, no spin–orbit coupling and no counterpoise correction. The second continuum is C-PCM, with 1.2 times the van der Waals radii (1.32 Å for H, and at least 2.4 Å for metals) and no surface tensions. The values in a vacuum are on the same structures. There most ions with two or more negative charges don't bind their last electrons, which only the basis holds in. CCSD(T) is a composite estimate of its basis limit in a vacuum, with ωB97M-V's solvation energy added: Hartree–Fock in quadruple zeta, MP2's correlation extrapolated from triple and quadruple zeta (both by PySCF), and Psi4's DLPNO-CCSD(T) less its local MP2 in triple zeta, with its normal cut-offs, but for a tight one on pairs and looser ones on triples. The bases are jun-cc-pV(n+d)Z for H, B to F and Al to Cl, cc-pwCVnZ for the d block, and aug-cc-pwCVnZ less its highest diffuse shell for the heavier p block, with core potentials from Cu on. The d block's outer cores and the heavier p block's d shells are correlated, and other cores are frozen. On 14 small reactions of ours, the local approximation was 0.014 eV (0.6% of their mean size) from canonical CCSD(T) on average, and at most 0.04 eV (3%), and bound every complex a little too weakly. The local approximation can err more for a metal's oxo ions than for other species. On seven such reactions it was within 0.04 eV of canonical CCSD(T) for four, and off by 1.0, 2.2 and 2.3 powers of ten for the rest, the last being for HMnO₄'s pKa with no outer waters, which it puts at −2.0 against the canonical −4.3 (about 50% off).", "water": "With outer waters, a water molecule's chemical potential is the step from (H₂O)₁₂ to (H₂O)₁₃, by the means of about 16 searches of each. Without them, it's that of one molecule in the continuum, at 55.34 mol/L.", "protons": "With outer waters, the proton's chemical potential is calculated, as the step from (H₂O)₁₂ to H⁺(H₂O)₁₂. Without them it isn't calculated: its hydration free energy is −1112.5 kJ/mol, which Tissandier and colleagues derived from measurements (as given by Kelly, Cramer and Truhlar, J. Phys. Chem. B 111, 408).", "properties": "Charges, spins and Wiberg's bond orders are of ωB97M-V's orbitals in SMD, in intrinsic atomic orbitals that are built on the free atoms' Hartree–Fock orbitals. The frontier levels are that calculation's too, where the lowest empty one is often a diffuse state, and the dipole is about the centre of mass.", "tests": "Of 464 species that were searched again with twice the starts, 13 came out over 14 kJ/mol lower with outer waters, which is 2.5 powers of ten in a constant, and 13 as much higher. The largest fall was 25 kJ/mol. Of 925 searches of outer waters on ions that had several, 1 ended over 25 kJ/mol above their middle one, or the lower of two. Such a stray is left out, but wouldn't be noticed in a complex with a ligand, which nearly always has only one. In 189 reactions with no outer waters, ωB97M-V/def2-QZVPPD was 2.9 kJ/mol from the main method on average (4.2% of their free energies' mean size). In 189 reactions with no outer waters, ωB97M-V by Psi4 was 0.9 kJ/mol from the main method on average (1.3% of their free energies' mean size).", "runs": "The runs below include those on rival forms, whose warnings needn't apply to the forms that are used."}, "results": [{"model": "with 12 outer waters", "equation": "[TaO(C₂H₄NO₂)(OH)₃]⁻ + H₂O ⇌ [TaO(C₂H₄NO₂)(OH)₄]²⁻ + H⁺", "known_error": "Against 183 pKa values of complexes and oxoacids that were measured, or follow from measured constants, ωB97M-V's values with 12 outer waters were 1.6 powers of ten off on average (26% of their mean size), with a mean error of −0.3. The other methods' average misses were: PBE0-D3(BJ) 2.2, r²SCAN-D4 2.6, CCSD(T) 2.1 (on 81). Between like-charged cases that differ only in the ion or the ligand, the 1548 changes were off by 55% of their measured mean size, and 90% of the 1221 of a power of ten or more had the right sign. Within one oxidation state, the 563 changes were off by 80% of their measured mean size, and 85% of the 362 of a power of ten or more had the right sign. The check of ωB97M-V, whose marks were 2 powers of ten, 50% and 85%, was missed. For the 29 with this case's charges, the mean error was +0.0, with a standard deviation of 1.6. Too few have this ion or this ligand to give an error for those.", "scatter": "Independent searches of one solute's outer waters scatter by about 6 kJ/mol, which here is a standard deviation of about 1.4 in the value.", "pKa": {"ωB97M-V": 11.3, "PBE0-D3(BJ)": 11.2, "r²SCAN-D4": 10.4, "CCSD(T)": 12.6}, "agreement": "The 4 methods agree in sign, and span 2.2, or 19% of ωB97M-V's value. They share the structures and the model of the water, whose errors aren't in that spread."}, {"model": "with no outer waters", "equation": "[TaO(C₂H₄NO₂)(OH)₃]⁻ + H₂O ⇌ [TaO(C₂H₄NO₂)(OH)₄]²⁻ + H⁺", "known_error": "Against 184 pKa values of complexes and oxoacids that were measured, or follow from measured constants, ωB97M-V's values with no outer waters were 3.7 powers of ten off on average (61% of their mean size), with a mean error of −1.6. The other methods' average misses were: PBE0-D3(BJ) 3.7, r²SCAN-D4 3.6, LC-ωPBE-D3(BJ) 3.8, CCSD(T) 4.3 (on 98). Between like-charged cases that differ only in the ion or the ligand, the 1583 changes were off by 91% of their measured mean size, and 87% of the 1256 of a power of ten or more had the right sign. Within one oxidation state, the 564 changes were off by 118% of their measured mean size, and 85% of the 363 of a power of ten or more had the right sign. The check of ωB97M-V, whose marks were 2 powers of ten, 50% and 85%, was missed. For the 29 with this case's charges, the mean error was +2.8, with a standard deviation of 2.9. Too few have this ion or this ligand to give an error for those.", "pKa": {"ωB97M-V": 15.2, "PBE0-D3(BJ)": 18.1, "r²SCAN-D4": 16.1, "LC-ωPBE-D3(BJ)": 18.5, "CCSD(T)": 18.2}, "agreement": "The 5 methods agree in sign, and span 3.3, or 22% of ωB97M-V's value. They share the structures and the model of the water, whose errors aren't in that spread.", "in_another_continuum": {"ωB97M-V in C-PCM": 17.7}}], "free_energy's_parts_kJ_per_mol": {"ωB97M-V energy in a vacuum": 1710.4, "ωB97M-V SMD solvation": -496.2, "the protons' cited hydration": -1112.5, "B3LYP-D4 nuclear motion, with spin and symmetry": -14.7, "total with no outer waters": 87.0, "ωB97M-V change to the model with outer waters": -22.6, "total with 12 outer waters": 64.3}, "species": [{"species": "[TaO(C₂H₄NO₂)(OH)₃]⁻", "spin": "singlet", "coordination_number": 6, "shape": "distorted octahedral", "opposite_each_other": ["O and carboxyl O of C₂H₄NO₂", "OH and OH", "OH and amine N of C₂H₄NO₂"], "bonds_to_the_centre": [{"donor": "carboxyl O of C₂H₄NO₂", "B3LYP-D4_lengths_Å": [2.247], "ωB97M-V_bond_orders": [0.32]}, {"donor": "amine N of C₂H₄NO₂", "B3LYP-D4_lengths_Å": [2.35], "ωB97M-V_bond_orders": [0.33]}, {"donor": "O", "B3LYP-D4_lengths_Å": [1.781], "ωB97M-V_bond_orders": [1.65]}, {"donor": "OH", "B3LYP-D4_lengths_Å": [1.977, 2.006, 2.008], "ωB97M-V_bond_orders": [0.79, 0.73, 0.74]}], "ωB97M-V_charges_e": {"Ta": 1.87, "C₂H₄NO₂": -0.54, "O": -0.85, "OH, on average": -0.49}, "most_positive_proton": {"on": "O", "ωB97M-V_charge_e": 0.404, "B3LYP-D4_bond_length_Å": 0.968}, "ωB97M-V_levels_eV": {"highest filled": -10.044, "lowest empty": 0.869}, "ωB97M-V_dipole_D": 7.34, "ωB97M-V_SMD_solvation_energy_kJ_per_mol": -326.7, "CCSD_T1_diagnostic": 0.0187, "B3LYP-D4_zero_point_energy_kJ_per_mol": 290.1, "symmetry_number": 1, "searched": {"relaxations by the learned potential": 1232, "constitutions ranked by DFT": 145, "forms that DFT began to relax": 30}, "other_forms": [{"form": "[Ta(C₂H₄NO₂)(OH)₅]⁻", "spin": "singlet", "shape": "pentagonal bipyramidal", "donors": {"amine N of C₂H₄NO₂": 1, "carboxyl O of C₂H₄NO₂": 1, "OH": 5}, "free_energy_above_it_with_no_outer_waters_kJ_per_mol": {"ωB97M-V": 20.1, "PBE0-D3(BJ)": 24.8, "r²SCAN-D4": 14.8, "LC-ωPBE-D3(BJ)": 23.8}}, {"form": "[TaO(C₂H₅NO₂)(OH)₄]⁻", "spin": "singlet", "shape": "octahedral", "donors": {"carboxyl O of C₂H₅NO₂": 1, "OH": 4, "O": 1}, "the_ligands'_movable_protons_are_on": {"amine N": 1}, "free_energy_above_it_with_no_outer_waters_kJ_per_mol": {"ωB97M-V": 29.1, "PBE0-D3(BJ)": 26.9, "r²SCAN-D4": 18.3, "LC-ωPBE-D3(BJ)": 31.0}}], "B3LYP-D4_harmonic_wavenumbers_cm⁻¹": "43 60 92 104 153 170 188 199 208 222 234 257 267 283 338 416 499 509 515 564 579 593 602 616 634 718 860 921 941 1075 1080 1163 1315 1351 1394 1432 1584 1634 3076 3134 3486 3553 3814 3815 3818", "B3LYP-D4_atoms_Å": "Ta 0.000 0.000 0.000; N 0.330 2.298 0.368; C -0.423 3.157 -0.563; C -1.629 2.428 -1.154; O -1.641 1.152 -1.013; O -2.502 3.077 -1.752; H 0.043 2.489 1.331; H 1.327 2.519 0.321; H -0.756 4.091 -0.089; H 0.225 3.429 -1.410; O 1.431 -0.402 0.982; O -1.257 0.180 1.556; O -0.734 -1.718 -0.647; O 0.885 0.431 -1.748; H -2.137 0.546 1.387; H -0.761 -2.492 -0.065; H 1.842 0.293 -1.782", "forms_compared_with_outer_waters": {"about": "Each is from its own search, and as DFT left it. Their free energies are by ωB97M-V and the learned potential's vibrations, and are unsure by about 10 kJ/mol. ", "forms": [{"form": "[TaO(C₂H₄NO₂)(OH)₃]⁻", "spin": "singlet", "shape": "octahedral", "donors": {"amine N of C₂H₄NO₂": 1, "carboxyl O of C₂H₄NO₂": 1, "O": 1, "OH": 3}, "free_energy_kJ_per_mol": 0}, {"form": "[Ta(C₂H₄NO₂)(OH)₅]⁻", "spin": "singlet", "shape": "pentagonal bipyramidal", "donors": {"amine N of C₂H₄NO₂": 1, "carboxyl O of C₂H₄NO₂": 1, "OH": 5}, "free_energy_kJ_per_mol": 16}]}, "its_clusters_with_outer_waters": [{"hydrogen_bonds_given_to_the_outer_waters": 3, "hydrogen_bonds_taken_from_them": 7, "ωB97M-V_charge_on_them_e": -0.29, "B3LYP-D4_bonds_to_the_centre_Å": {"carboxyl O of C₂H₄NO₂": [2.199], "amine N of C₂H₄NO₂": [2.363], "O": [1.811], "OH": [1.937, 1.993, 2.022]}, "ωB97M-V_chemical_potential_less_that_with_no_outer_waters_kJ_per_mol": -18.3}], "the_first_cluster's_B3LYP-D4_atoms_Å": "Ta 0.000 0.000 0.000; N 1.130 2.075 0.007; C 0.248 3.220 -0.269; C -1.058 2.777 -0.913; O -1.300 1.520 -0.915; O -1.838 3.633 -1.372; H 1.602 2.203 0.904; H 1.867 2.019 -0.699; H -0.019 3.717 0.675; H 0.730 3.971 -0.912; O 1.425 -0.709 0.864; O -0.824 0.759 1.684; O -1.283 -1.437 -0.204; O 0.709 -0.098 -1.860; H -1.677 1.253 1.654; H -1.311 -2.163 0.473; H 1.687 -0.076 -1.988; O 1.616 -3.424 1.157; H 1.610 -2.441 1.038; H 2.185 -3.578 1.926; O 5.286 -0.881 -3.814; H 4.650 -0.422 -3.211; H 6.139 -0.456 -3.639; O -4.337 2.772 -0.633; H -3.502 3.125 -1.028; H -4.935 3.532 -0.583; O 1.882 -0.600 3.599; H 1.637 0.342 3.720; H 1.788 -0.713 2.624; O 0.854 2.025 3.395; H 0.331 2.381 4.129; H 0.190 1.611 2.782; O -1.111 -3.299 1.798; H -1.084 -2.615 2.511; H -0.160 -3.482 1.619; O 3.967 0.130 0.518; H 3.042 -0.176 0.712; H 4.046 0.986 0.965; O 2.749 2.887 -3.016; H 1.839 2.612 -3.293; H 2.613 3.561 -2.333; O -0.921 -1.206 3.615; H -1.006 -0.492 2.936; H 0.038 -1.172 3.816; O 3.446 0.334 -2.177; H 3.711 0.331 -1.224; H 3.301 1.280 -2.416; O -3.260 2.060 1.813; H -3.171 2.881 2.319; H -3.677 2.333 0.959; O 0.366 1.786 -3.781; H 0.354 1.095 -3.066; H -0.457 2.285 -3.675"}, {"species": "[TaO(C₂H₄NO₂)(OH)₄]²⁻", "spin": "singlet", "coordination_number": 6, "shape": "distorted octahedral", "opposite_each_other": ["O and amine N of C₂H₄NO₂", "OH and OH", "OH and OH"], "bonds_to_the_centre": [{"donor": "amine N of C₂H₄NO₂", "B3LYP-D4_lengths_Å": [2.502], "ωB97M-V_bond_orders": [0.22]}, {"donor": "O", "B3LYP-D4_lengths_Å": [1.798], "ωB97M-V_bond_orders": [1.57]}, {"donor": "OH", "B3LYP-D4_lengths_Å": [1.989, 2.027, 2.03, 2.056], "ωB97M-V_bond_orders": [0.79, 0.68, 0.68, 0.61]}], "ωB97M-V_charges_e": {"Ta": 1.87, "C₂H₄NO₂": -0.78, "OH, on average": -0.55, "O": -0.9}, "most_positive_proton": {"on": "O", "ωB97M-V_charge_e": 0.392, "B3LYP-D4_bond_length_Å": 0.967}, "ωB97M-V_levels_eV": {"highest filled": -9.672, "lowest empty": 0.942}, "ωB97M-V_dipole_D": 13.9, "ωB97M-V_SMD_solvation_energy_kJ_per_mol": -853.7, "CCSD_T1_diagnostic": 0.0186, "B3LYP-D4_zero_point_energy_kJ_per_mol": 322.8, "symmetry_number": 4, "searched": {"relaxations by the learned potential": 352, "constitutions ranked by DFT": 45, "forms that DFT began to relax": 18}, "other_forms": [{"form": "[TaO(C₂H₄NO₂)(OH)₄]²⁻", "spin": "singlet", "shape": "octahedral", "donors": {"carboxyl O of C₂H₄NO₂": 1, "O": 1, "OH": 4}, "free_energy_above_it_with_no_outer_waters_kJ_per_mol": {"ωB97M-V": -5.5, "PBE0-D3(BJ)": -3.8, "r²SCAN-D4": -6.9, "LC-ωPBE-D3(BJ)": -1.8}}, {"form": "[TaO₂(C₂H₄NO₂)(OH)₂]²⁻", "spin": "singlet", "shape": "octahedral", "donors": {"amine N of C₂H₄NO₂": 1, "carboxyl O of C₂H₄NO₂": 1, "O": 2, "OH": 2}, "free_energy_above_it_with_no_outer_waters_kJ_per_mol": {"ωB97M-V": 4.9, "PBE0-D3(BJ)": 2.6, "r²SCAN-D4": 6.2, "LC-ωPBE-D3(BJ)": 2.7}}], "B3LYP-D4_harmonic_wavenumbers_cm⁻¹": "35 43 70 117 132 140 147 162 185 207 219 233 242 259 266 277 287 313 464 479 483 513 536 586 589 605 632 639 686 710 826 896 939 961 1089 1091 1177 1300 1364 1417 1460 1567 1582 3026 3111 3411 3479 3550 3818 3823 3830", "B3LYP-D4_atoms_Å": "Ta 0.000 0.000 0.000; N 1.619 1.224 1.464; C 2.985 0.736 1.691; C 3.918 0.909 0.487; O 3.524 1.605 -0.494; O 5.050 0.365 0.578; H 1.659 2.197 1.151; H 1.128 1.247 2.360; H 2.952 -0.331 1.954; H 3.470 1.259 2.535; O 1.439 -1.422 -0.168; O 0.982 1.052 -1.373; O -0.332 -1.017 1.756; O -1.040 1.545 0.800; O -1.309 -0.622 -1.064; H 1.887 1.340 -1.109; H -1.959 1.606 0.504; H -1.007 -0.608 2.314; H 1.570 -2.005 0.592", "forms_compared_with_outer_waters": {"about": "Each is from its own search, and as DFT left it. Their free energies are by ωB97M-V and the learned potential's vibrations, and are unsure by about 10 kJ/mol. ", "forms": [{"form": "[TaO(C₂H₄NO₂)(OH)₄]²⁻", "spin": "singlet", "shape": "octahedral", "donors": {"amine N of C₂H₄NO₂": 1, "OH": 4, "O": 1}, "free_energy_kJ_per_mol": 0}, {"form": "[TaO(C₂H₄NO₂)(OH)₄]²⁻", "spin": "singlet", "shape": "octahedral", "donors": {"carboxyl O of C₂H₄NO₂": 1, "O": 1, "OH": 4}, "free_energy_kJ_per_mol": 0}]}, "its_clusters_with_outer_waters": [{"hydrogen_bonds_given_to_the_outer_waters": 2, "hydrogen_bonds_taken_from_them": 10, "ωB97M-V_charge_on_them_e": -0.67, "B3LYP-D4_bonds_to_the_centre_Å": {"amine N of C₂H₄NO₂": [2.446], "O": [1.826], "OH": [1.944, 1.996, 2.056, 2.071]}, "ωB97M-V_chemical_potential_less_that_with_no_outer_waters_kJ_per_mol": -39.0}], "the_first_cluster's_B3LYP-D4_atoms_Å": "Ta 0.000 0.000 0.000; N 1.157 1.500 1.547; C 2.589 1.391 1.862; C 3.520 1.726 0.701; O 3.091 2.413 -0.266; O 4.715 1.320 0.804; H 0.940 2.459 1.269; H 0.644 1.357 2.418; H 2.805 0.376 2.209; H 2.870 2.078 2.681; O 1.560 -1.156 0.102; O 0.845 1.247 -1.309; O -0.571 -0.962 1.725; O -1.422 1.387 0.587; O -1.098 -0.818 -1.207; H 1.643 1.736 -1.007; H -2.311 1.099 0.305; H -1.408 -0.640 2.089; H 2.065 -1.531 0.864; O 5.339 -0.824 2.323; H 5.540 -0.519 3.220; H 5.116 0.001 1.814; O -1.995 0.587 -3.445; H -1.622 1.480 -3.279; H -1.673 0.061 -2.678; O 0.951 -1.235 3.912; H 0.377 -1.169 3.100; H 0.856 -0.348 4.322; O 1.513 4.733 0.010; H 2.040 3.911 -0.084; H 0.576 4.442 -0.033; O -1.810 1.897 3.227; H -1.660 1.720 2.259; H -2.066 2.830 3.275; O 6.471 2.030 -1.157; H 5.825 1.778 -0.448; H 7.321 1.684 -0.849; O -1.174 3.939 -0.162; H -1.834 4.459 0.318; H -1.286 2.997 0.154; O 2.929 -2.212 2.244; H 2.352 -1.827 2.945; H 3.788 -1.732 2.315; O -0.627 2.975 -2.771; H -0.027 2.346 -2.290; H -1.015 3.485 -2.033; O -1.232 -3.288 -2.269; H -1.841 -3.210 -3.018; H -1.189 -2.372 -1.886; O 0.324 1.349 4.893; H -0.471 1.559 4.342; H -0.008 1.292 5.801; O -3.684 -0.174 -0.505; H -2.812 -0.534 -0.802; H -3.945 -0.743 0.234"}], "run_times": ["a search by a learned potential (OrbMol-v2, with a cheap continuum), with single points by B3LYP-D4 in C-PCM water in PySCF, 3 runs (3 to 23 atoms): 18 to 504 s each on 8 vCPUs (AMD EPYC).", "relaxation of the likeliest forms by B3LYP-D4 in C-PCM water, in PySCF, 7 runs (17 to 23 atoms): 100 to 850 s each on 8 vCPUs (AMD EPYC).", "a search by a learned potential (OrbMol-v2, with a cheap continuum), with single points and forces by B3LYP-D4 in C-PCM water in PySCF, 3 runs (22 to 23 atoms): 599 to 680 s each on 8 vCPUs (AMD EPYC, Intel Xeon).", "a search by a learned potential (OrbMol-v2, with a cheap continuum and a closed-shell stand-in for the centre), with single points by B3LYP-D4 in C-PCM water in PySCF (23 atoms): 316 s on 8 vCPUs (Intel Xeon).", "a search by a learned potential (OrbMol-v2, with a cheap continuum and a closed-shell stand-in for the centre), with single points and forces by B3LYP-D4 in C-PCM water in PySCF, 3 runs (22 to 23 atoms): 510 to 728 s each on 8 vCPUs (AMD EPYC, Intel Xeon).", "relaxation of the likeliest forms by B3LYP-D4 in C-PCM water, in PySCF (3 atoms): 17 s on 4 vCPUs (AMD EPYC).", "vibrations by B3LYP-D4 in C-PCM water, in PySCF (3 atoms): 5 s on 4 vCPUs (AMD EPYC).", "def2-TZVPD single points in PySCF, in four functionals in SMD water, and in ωB97M-V also in C-PCM and a vacuum, 19 runs (3 to 20 atoms): 11 to 822 s each on 4 vCPUs (AMD EPYC, Intel Xeon).", "vibrations by B3LYP-D4 in C-PCM water, in PySCF, 6 runs (16 to 20 atoms): 229 to 596 s each on 16 vCPUs (AMD EPYC, Intel Xeon).", "a search of outer waters by a learned potential (OrbMol-v2, with a cheap continuum), 4 runs (53 to 56 atoms): 872 to 1,238 s each on 32 vCPUs (AMD EPYC, Intel Xeon).", "relaxation with outer waters by B3LYP-D4 in C-PCM water, in PySCF, 8 runs (53 to 56 atoms): 844 to 1,668 s each on 16 vCPUs (AMD EPYC, Intel Xeon).", "a search of outer waters by a learned potential (OrbMol-v2, with a cheap continuum), with a closed-shell stand-in for the centre, 4 runs (53 to 56 atoms): 899 to 1,516 s each on 32 vCPUs (AMD EPYC, Intel Xeon).", "def2-TZVPD single points in PySCF, in three functionals in SMD water, 4 runs (53 to 56 atoms): 659 to 865 s each on 32 vCPUs (AMD EPYC, Intel Xeon).", "vibrations with outer waters by B3LYP-D4 in C-PCM water, in PySCF, 5 runs (53 to 55 atoms): 1,710 to 2,894 s each on 32 vCPUs (AMD EPYC, Intel Xeon).", "a search for forms with more bound waters by a learned potential (OrbMol-v2, with a cheap continuum), with single points by B3LYP-D4 in C-PCM water in PySCF (22 atoms): 65 s on 8 vCPUs (AMD EPYC)."]}